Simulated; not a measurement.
{"formula": "BaFe2O(BO3)2", "space_group": "R32", "property": "electric field gradients and quadrupole couplings", "method": {"name": "r²SCAN+U (U = 2.5 eV on Fe)", "program": "dft", "known_error": "In our tests on 74 crystals, none a known magnet or with a U, 83 quadrupole couplings lay typically 10% from the measured ones, but small ones can be far off, and in four salts with nearly degenerate d orbitals Fe's Mössbauer splittings were mostly 1.6 to 3 times too large."}, "notes": ["The gradients are for atoms at rest. Vzz is the tensor's principal value of largest size. A coupling is the size of eQVzz/h, for the isotope's tabulated quadrupole moment Q (Stone, IAEA, INDC(NDS)-0833, 2021). A site's number counts its element's sites in the structure's order.", "The gradients are those of the magnetic state, whose order, uneven filling of the orbitals or slight distortion can give a site a gradient or an asymmetry that the structure's symmetry forbids. Where it makes a site's atoms differ, the largest is given. An NQR line leaves out the hyperfine field of that order, which would split it.", "The remaining notes are on the crystal's structure and ground state.", "In our tests on oxides, the gap in r²SCAN with a U missed measured ones by 0.5 eV on average, and was about as often too wide as too narrow.", "r²SCAN+U can choose the wrong magnetic order, or give one to a crystal that really has none."], "caution": "Some of these results are doubtful; see the notes after them.", "values": {"sites": {"Ba": {"Vzz_1e21_V_per_m2": -6.74, "asymmetry": 0.01, "isotope": "137Ba", "quadrupole_coupling_size_MHz": 38.5, "highest_NQR_line_MHz": 19.2}, "Fe": {"Vzz_1e21_V_per_m2": -7.26, "asymmetry": 0.01}, "B": {"Vzz_1e21_V_per_m2": 2.63, "asymmetry": 0.0, "Vzz_axis": "along c", "isotope": "11B", "quadrupole_coupling_size_MHz": 2.58, "highest_NQR_line_MHz": 1.29}, "O1": {"Vzz_1e21_V_per_m2": 4.13, "asymmetry": 0.0, "isotope": "17O", "quadrupole_coupling_size_MHz": 2.56, "highest_NQR_line_MHz": 0.768}, "O2": {"Vzz_1e21_V_per_m2": 6.41, "asymmetry": 0.86, "isotope": "17O", "quadrupole_coupling_size_MHz": 3.97, "highest_NQR_line_MHz": 1.07}}}, "structure": {"cell": {"a": 5.148, "c": 25.485}, "sites": [["Ba", "3a", 0, 0, 0], ["Fe", "6c", 0, 0, 0.4303], ["B", "6c", 0, 0, 0.2658], ["O", "3b", 0, 0, 0.5], ["O", "18f", 0.0405, 0.4388, 0.9348]], "relaxed_in": "r²SCAN+U (U = 2.5 eV on Fe)", "starting_structure": "a calculated one from the Alexandria database"}, "ground_state": {"method": "r²SCAN+U", "program": "dft", "energy_above_hull_meV_per_atom": 61, "magnetic_order": "antiferromagnetic"}, "notes_on_the_results": {"notes": ["Among the atoms of B, Vzz lies along 2 different directions.", "By Löwdin's projections, B's p orbital along the axis of Vzz holds 0.53 electrons, and the two across it 0.63 each on average. These counts move charge from anions to cations, so they compare only between sites with like neighbours, and to about 0.03 electron. In our tests an imbalance of under 0.2 electron followed the gradient poorly.", "Where the asymmetry is near 1, Vzz's sign and axis say little.", "The remaining notes are on the crystal's structure and ground state.", "In its magnetic order, a distortion shifts atoms by up to 0.01 Å, which is averaged out in the structure that is given."]}, "run_times": {"this_property": ["r²SCAN+U single point with electric field gradients (24 atoms, 120 k-points, spin-polarised): 32 s on 16 vCPUs (AMD EPYC).", "r²SCAN+U single point (24 atoms, 120 k-points, spin-polarised): 42 s on 16 vCPUs (AMD EPYC).", "Together these used 20 vCPU-minutes."]}}